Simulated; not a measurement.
{"formula": "CaF2", "space_group": "Fm-3m", "property": "the elastic constants, and the bulk, shear and Young's moduli, in a hybrid", "method": {"name": "small strains in a hybrid, starting from the crystal as relaxed in r²SCAN0", "program": "dft", "run_in": "r²SCAN0", "as_run": ["The DFT code strained the relaxed crystal in r²SCAN0. Its stresses are corrected for a coarse k-mesh by runs of r²SCAN."], "in_general": "The crystal is strained slightly along each independent direction, in the hybrid that relaxed it and its own magnetic order. Each cell's atoms are relaxed on a coarse k-mesh, and r²SCAN's change of stress on a fine one corrects for that, except in a magnetic or correlated insulator, or where a strain nearly closes r²SCAN's gap. The moduli are Hill's means at 0 K. The DFT code relaxes the crystal and each strained cell's atoms, and gives the stresses. Our own scripts combine them and fit the constants."}, "notes": ["The DFT code strained the relaxed crystal in r²SCAN0. Its stresses are corrected for a coarse k-mesh by runs of r²SCAN."], "values": {"bulk_modulus_in_GPa": 92, "shear_modulus_in_GPa": 46, "Young's_modulus_in_GPa": 119}, "structure": {"cell": {"a": 5.419}, "sites": [["Ca", "4a", 0, 0, 0], ["F", "8c", 0.25, 0.25, 0.25]], "relaxed_in": "r²SCAN0", "starting_structure": "a measured one from the Crystallography Open Database"}, "notes_on_the_results": {"notes": ["Elastic constants in GPa (atoms relaxed under strains of about 1%): C₁₁ = 177, C₁₂ = 50.1, C₄₄ = 37.6.", "A polycrystal, by Hill's mean: bulk modulus 92.5 GPa, shear modulus 46.5 GPa, Young's modulus 119 GPa, Poisson's ratio 0.28.", "Held at the hybrid's lattice and not its own, and with its atoms relaxed, r²SCAN gives a bulk modulus of 94.1 GPa and a shear modulus of 45.3 GPa."]}, "run_times": {"this_calculation": ["r²SCAN relaxation in a fixed cell for the elastic constants, 3 runs (3 atoms, 432 k-points): from 1 s (1 step) to 3 s (3 steps) on 4 vCPUs (AMD EPYC), summing to 7 s.", "r²SCAN0 relaxation in a fixed cell for the elastic constants, 2 runs (3 atoms, 4×4×4 k-mesh, 2 steps): 7 s each on 16 vCPUs (AMD EPYC).", "r²SCAN single point for the elastic constants, 4 runs (3 atoms): from 1 s (4×4×4 k-mesh) to 1 s (432 k-points) on 4 vCPUs (AMD EPYC), summing to 4 s.", "Together these used 4.5 vCPU-minutes."]}}